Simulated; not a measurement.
{"formula": "Y5RhIn4", "space_group": "P4/mmm", "property": "Bader charges", "method": {"name": "r²SCAN, with Bader's analysis of the density", "program": "our DFT code", "known_error": "In our tests on over 100 crystals, our DFT code's and VASP's mean charges of an element differed by 0.01 e in the median, and by about 0.3 e at most, in perchlorates, where our DFT code's match a calculation with all the electrons."}, "notes": ["Sites are numbered by element in the order of the structure's list, and are given only where an element's atoms differ by 0.05 e or more.", "A Bader charge is not an oxidation state: in a salt it's usually smaller, and in an alloy it also counts how the atoms share the space.", "Our own script averages the atoms' charges, and gives any maximum of the density on a bond between two like atoms of a non-metal or metalloid to those atoms.", "Electrons between the atoms, as in an electride, count as an atom's unless the density has a maximum there."], "caution": "The crystal's structure or ground state is in some doubt; see the notes after the results.", "values": {"mean_charges_e": {"Y": 1.43, "Rh": -1.9, "In": -1.32}, "charges_of_unlike_sites_e": {"Y1": 1.36, "Y2": 1.36, "Y3": 1.55, "In1": -1.35, "In2": -1.29}, "mean_basin_volumes_Å3": {"Y": 17.7, "Rh": 27.8, "In": 33.8}}, "structure": {"cell": {"a": 3.471, "c": 20.889}, "sites": [["Y", "1a", 0, 0, 0], ["Y", "2g", 0, 0, 0.2092], ["Y", "2g", 0, 0, 0.4201], ["Rh", "1d", 0.5, 0.5, 0.5], ["In", "2h", 0.5, 0.5, 0.1044], ["In", "2h", 0.5, 0.5, 0.3124]], "relaxed_in": "r²SCAN", "starting_structure": "a calculated one from the Alexandria database"}, "ground_state": {"method": "r²SCAN", "program": "our DFT code", "energy_above_hull_meV_per_atom": 44, "magnetic_order": "ferrimagnetic", "kind_of_order_is_decided_in_this_method": false}, "notes_on_the_results": {"notes": ["The remaining notes are on the crystal's structure and ground state.", "The magnetic order is undecided, since the lowest states are too close to rank with confidence. DFT often gives a metal weak moments that the real one lacks, so this one's may not be real."]}, "run_times": {"this_property": ["Our DFT code, r²SCAN single point with Bader charges (10 atoms, 392 k-points, spin-polarised): 40 s on 16 vCPUs (AMD EPYC)."]}}